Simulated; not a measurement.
{"formula": "ZrTiIr2Bi2", "space_group": "Pm", "property": "Bader charges", "method": {"name": "r²SCAN, with Bader's analysis of the density", "program": "our DFT code", "known_error": "In our tests on over 100 crystals, our DFT code's and VASP's mean charges of an element differed by 0.01 e in the median, and by about 0.3 e at most, in perchlorates, where our DFT code's match a calculation with all the electrons."}, "notes": ["Sites are numbered by element in the order of the structure's list, and are given only where an element's atoms differ by 0.05 e or more.", "A Bader charge is not an oxidation state: in a salt it's usually smaller, and in an alloy it also counts how the atoms share the space.", "Our own script averages the atoms' charges, and gives any maximum of the density on a bond between two like atoms of a non-metal or metalloid to those atoms.", "The values leave out spin–orbit coupling."], "caution": "The crystal's structure or ground state is in some doubt; see the notes after the results.", "values": {"mean_charges_e": {"Zr": 1.67, "Ti": 1.49, "Ir": -1.65, "Bi": 0.07}, "charges_of_unlike_sites_e": {"Ir1": -1.63, "Ir2": -1.69, "Ir3": -1.63, "Ir4": -1.64, "Ir5": -1.67, "Ir6": -1.64, "Ir7": -1.62, "Ir8": -1.65, "Bi1": 0.05, "Bi2": 0.1, "Bi3": 0.07, "Bi4": 0.15, "Bi5": 0.0, "Bi6": 0.05, "Bi7": 0.02, "Bi8": 0.1}, "mean_basin_volumes_Å3": {"Zr": 14.9, "Ti": 11.6, "Ir": 25.8, "Bi": 25.2}}, "structure": {"cell": {"a": 8.989, "b": 4.499, "c": 13.483, "beta": 109.46}, "sites": [["Zr", "1a", 0, 0, 0], ["Zr", "1a", 0.2502, 0, 0.501], ["Zr", "1a", 0.5015, 0, 0], ["Zr", "1b", 0.3767, 0.5, 0.2512], ["Ti", "1a", 0.7536, 0, 0.5036], ["Ti", "1b", 0.1247, 0.5, 0.75], ["Ti", "1b", 0.6269, 0.5, 0.75], ["Ti", "1b", 0.8771, 0.5, 0.2538], ["Ir", "1a", 0.0608, 0, 0.6283], ["Ir", "1a", 0.3147, 0, 0.1255], ["Ir", "1a", 0.5683, 0, 0.6267], ["Ir", "1a", 0.8142, 0, 0.1296], ["Ir", "1b", 0.1828, 0.5, 0.3753], ["Ir", "1b", 0.4378, 0.5, 0.8705], ["Ir", "1b", 0.6947, 0.5, 0.3798], ["Ir", "1b", 0.9348, 0.5, 0.8715], ["Bi", "1a", 0.1233, 0, 0.2509], ["Bi", "1a", 0.3757, 0, 0.7486], ["Bi", "1a", 0.6315, 0, 0.2556], ["Bi", "1a", 0.8749, 0, 0.7498], ["Bi", "1b", 0.2494, 0.5, 0.9965], ["Bi", "1b", 0.5049, 0.5, 0.5027], ["Bi", "1b", 0.751, 0.5, 0.0014], ["Bi", "1b", 0.9999, 0.5, 0.5044]], "relaxed_in": "r²SCAN", "starting_structure": "a calculated one from the Open Quantum Materials Database"}, "ground_state": {"method": "r²SCAN", "program": "our DFT code", "energy_above_hull_meV_per_atom": 48, "magnetic_order": "none"}, "notes_on_the_results": {"notes": ["The remaining notes are on the crystal's structure and ground state.", "The ground state's band edges weren't searched for again with spin–orbit coupling, so its gap with that may be too wide.", "Spin–orbit coupling narrows the gap in r²SCAN little, if at all. In our tests on such compounds of Pb, Bi or Po, that gap was typically 20 to 30% narrower than HSE06's, which may itself be too wide."]}, "run_times": {"this_property": ["Our DFT code, r²SCAN single point with Bader charges (24 atoms, 72 k-points): 94 s on 16 vCPUs (Intel Xeon)."]}}